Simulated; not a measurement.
{"formula": "In3AlSb4", "space_group": "I-42m", "property": "spin–orbit splittings at the band edges", "method": {"name": "r²SCAN with spin–orbit coupling", "program": "dft", "known_error": "In our tests on 11 semiconductors with no atom heavier than tellurium, r²SCAN's split-off energies were typically 5% under the measured ones (in Carrier and Wei, arXiv:cond-mat/0403409), while its gaps are usually too narrow, and its spin splittings have had only one test against measurement (Sakano et al., arXiv:1205.3005)."}, "notes": ["The bands, and so the gap, were made self-consistent with spin–orbit coupling, with no atom moved.", "The remaining notes are on the crystal's structure and ground state.", "Without spin–orbit coupling, a narrow gap in r²SCAN+rVV10 of a compound of Sb, Te, Hg or Tl can be too wide as well as too narrow.", "With spin–orbit coupling a gap in r²SCAN+rVV10 is usually too narrow, so it needn't be nearer the real one than the gap without."], "values": {"r²SCAN_gap_without_the_coupling_eV": 0.6, "r²SCAN_gap_with_the_coupling_eV": 0.38, "valence_top_at": "Γ", "conduction_bottom_at": "Γ", "valence_split_off_energy_eV": 0.71, "valence_spin_splitting_meV": 0, "valence_spin_splitting_coefficient_α_eV_Å": "under 0.05", "conduction_spin_splitting_meV": 0, "conduction_spin_splitting_coefficient_α_eV_Å": 0.06}, "structure": {"cell": {"a": 6.427, "c": 12.842}, "sites": [["In", "2a", 0, 0, 0], ["In", "4d", 0, 0.5, 0.25], ["Al", "2b", 0, 0, 0.5], ["Sb", "8i", 0.2395, 0.2395, 0.3793]], "relaxed_in": "r²SCAN+rVV10", "starting_structure": "a guess, made by putting other elements into another crystal's structure, and relaxing or resizing it with learned potentials"}, "ground_state": {"method": "r²SCAN+rVV10", "program": "dft", "energy_above_hull_meV_per_atom": 1, "magnetic_order": "none"}, "notes_on_the_results": {"notes": ["Without the coupling, the valence edge at Γ has three levels within 34 meV. With it, the second pair of levels there lies 24 meV lower than the first, and the third 718 meV lower. That fits one threefold level which the crystal field has split, with a split-off energy of 706 meV, though the levels' orbitals weren't examined.", "Without the coupling, the conduction edge isn't a threefold level that lies clear of the other bands, so it gets no split-off energy.", "Spins at the valence edge: the band's two branches lie within 1 meV of each other. Near Γ they have no splitting that is linear in k, or one with a coefficient under 0.05 eV Å.", "Spins at the conduction edge: the band's two branches lie within 1 meV of each other. Near Γ they part by 2αk, with a linear coefficient α of 0.06 eV Å across [0 0 1] and next to nothing along it. The spins turn the opposite way to k as k goes round the point, in Dresselhaus's pattern. Their component along any one axis makes up at most 50% of their squared length, with each direction of k weighted by its splitting squared."]}, "run_times": {"this_property": ["r²SCAN single point, 2 runs (8 atoms): 4 s (32 k-points) and 10 s (147 k-points) on 4 vCPUs (AMD EPYC).", "r²SCAN single point with band energies, 2 runs (8 atoms, 5×5×5 k-mesh): 11 s (bands at 3 k-points) and 21 s (bands at 61 k-points) on 4 vCPUs (AMD EPYC).", "r²SCAN+SOC single point with band energies (8 atoms, 75 k-points, with a search for the band edges): 55 s on 16 vCPUs (AMD EPYC).", "Together these used 18 vCPU-minutes."]}}